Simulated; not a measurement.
{"formula": "MgCu4As2", "space_group": "P4_2/mnm", "property": "relaxed structure and formation energy", "method": {"name": "r²SCAN", "program": "dft", "known_error": "On compounds other than oxides and halides in our tests, it missed measured formation enthalpies by 0.06 eV per atom and volumes by 1.6% on average. Its competing phases and elements may have used any of our builds. Put on one zero, their energies agreed within 0.13 meV per atom in nine of ten, but about one magnetic run in fifty ended in another state."}, "notes": ["The hull is built from a list of measured and predicted phases of these elements, in the same method. Most of those were relaxed by a learned potential and then loosely by DFT, which in a few left the potential's cell as it was.", "In our tests the cohesive energies of 22 transition metals missed by 0.4 eV per atom on average, and a compound carries its elements' errors in proportion.", "The states at the Fermi level are averaged over about 0.1 eV.", "The formation energy is relative to hcp Mg, fcc Cu and black As (not its usual form)."], "structure": {"cell": {"a": 7.307, "c": 3.88}, "sites": [["Mg", "2a", 0, 0, 0], ["Cu", "8i", 0.1562, 0.586, 0], ["As", "4f", 0.2816, 0.2816, 0]], "relaxed_in": "r²SCAN", "before_relaxation": {"source": "a guess, made by putting other elements into a known structure and scaling its cell", "space_group": "P4_2/mnm", "cell": {"a": 7.349, "c": 3.829}, "sites": [["Mg", "2a", 0, 0, 0], ["Cu", "8i", 0.1642, 0.5836, 0], ["As", "4f", 0.2807, 0.2807, 0]]}}, "values": {"formation_energy_eV_per_atom": -0.143, "energy_above_hull_meV_per_atom": 58, "cohesive_energy_eV_per_atom": 3.43, "band_gap_eV": 0.0, "states_at_fermi_level_per_eV_per_atom": 0.16, "unenhanced_sommerfeld_coefficient_mJ_per_K2_per_mol_of_atoms": 0.38, "density_g_per_cm3": 6.87, "volume_Å3_per_atom": 14.8, "magnetic_order": "none", "dimensions_of_bonding": 3, "is_polar": false, "nearest_neighbours_Å": {"Cu–As": 2.41, "Mg–As": 2.91}, "neighbours": {"Mg": "6 As (2 at 2.91 and 4 at 2.98 Å) [MgAs₆ octahedron, angles 81 to 99°]", "Cu": "3 As (1 at 2.41 and 2 at 2.45 Å) and 6 Cu (1 at 2.60, 1 at 2.66 and 4 at 2.68 Å)", "As": "6 Cu (2 at 2.41 and 4 at 2.45 Å) and 3 Mg (1 at 2.91 and 2 at 2.98 Å)"}, "shortest_distances_of_other_pairs_Å": {"Mg–Cu": 3.23, "Mg–Mg": 3.88}, "lowest_mixture_of_other_formulas": [{"formula": "Cu", "share_of_atoms": 0.571}, {"formula": "MgAs4", "space_group": "P4_12_12", "share_of_atoms": 0.286, "formation_energy_eV_per_atom": -0.305, "structure_is_from": "the Materials Project"}, {"formula": "Mg3As2", "space_group": "Ia-3", "share_of_atoms": 0.143, "formation_energy_eV_per_atom": -0.794, "structure_is_from": "the Materials Project"}], "energy_above_that_mixture_meV_per_atom": 58}, "notes_on_the_results": {"notes": ["DFT reaches this structure both by itself and after a learned potential has taken the relaxation's first steps. No distortion of lower symmetry was looked for, except any that an order of spins or orbitals brings, so the crystal may be unstable against one.", "Through its 6 As, Mg shares edges with 2 Mg and 12 Cu, and corners with 8 Mg (Mg–As–Mg 139°) and 12 Cu. Through its 3 As, Cu shares edges with 3 Mg and 1 Cu, and corners with 3 Mg and 13 Cu (Cu–As–Cu 67 to 147°).", "Another structure of this formula, one built by analogy with a form of CaCu₄As₂, in space group R-3m, lies 10 meV per atom above the crystal.", "No lower state came from starting with parallel spins.", "Its electrons could fill whole bands, but these overlap the next by at least 0.85 eV."]}, "run_times": {"relaxation_and_ground_state": ["The learned potential PET-MAD, first guess at the structure, which DFT may not use (14 atoms): 11 s on 4 vCPUs (Intel Xeon).", "r²SCAN single point, 6 runs (14 atoms): from 26 s (160 k-points, light settings) to 45 s (448 k-points) on 4 vCPUs (Intel Xeon), summing to 3.1 min.", "r²SCAN relaxation (14 atoms, 180 k-points, 7 steps): 19 s on 16 vCPUs (Intel Xeon).", "r²SCAN relaxation (14 atoms, 72 k-points, 4 steps): 18 s on 4 vCPUs (Intel Xeon).", "r²SCAN single point with band energies (14 atoms, 216 k-points, bands at 128 k-points): 10 s on 16 vCPUs (AMD EPYC).", "Together these used 22 vCPU-minutes."]}}